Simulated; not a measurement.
{"property": "formation energy and charge levels of a defect in a 2D semiconductor or insulator", "host": "monolayer WSe₂ (2H)", "formula": "WSe2", "defect": "vanadium (V) on a site of W beside O on a site of Se", "symbol": "V_W–O_Se", "series": ["Atoms on a site of W, beside O on a site of Se, in monolayer WSe₂, with what is put in changing", "Monolayers with V on the site of a cation beside O on the site of an anion, with the host changing"], "method": "Plane-wave PAW DFT in our DFT code, on a free-standing monolayer that repeats only in its plane, with no symmetry and no vibrations. r²SCAN+rVV10 made 70 rough relaxations in a cell of 48 sites at one k-point, from different sites, remade bonds, random moves and net spins, and from the lowest neutral shapes among 120 relaxations in the learned potential PET-MAD and in another. r²SCAN+rVV10 relaxed the lowest few at each charge in the main cell of 108 sites at Γ, and HSE06, which has no dispersion here, relaxed the lowest few of those, and each charge's shape at the next. r²SCAN+rVV10 also tried HSE06's lowest. rev-vdW-DF2 relaxed only r²SCAN+rVV10's lowest, or failing that HSE06's. Each of these three functionals has its own lattice, which is held. Forces were brought under 0.025 eV/Å. The charges from −2 to +2 were tried. The screened hybrid is a single point on HSE06's structure. It is r²SCAN with a share of exact exchange that follows the sheet's calculated screening, from 6% at short range to 100% at long range. Spin–orbit coupling is only in the values that name it, which are single points with any moment along the normal. Each listed charge's lowest state in the main cell was tested by our DFT code's search for lower electronic states. A charged cell is corrected to a lone defect by our own form of the dielectric-slab correction (after Komsa and others, Phys. Rev. X 4, 031044), with r²SCAN+rVV10's static polarisabilities and the far atoms' potentials.", "lab_check_and_known_error": "This kind missed its lab check for levels, sites and ionisation energies, and passed it for the type of doping. The levels were measured by tunnelling in Mo and W dichalcogenides on substrates, while these sheets are free, and are themselves uncertain by 0.1 to 0.35 eV. With spin–orbit shifts added, HSE06's one-electron levels missed 21 measured depths by 0.30 eV on average (14% of the gap, against a mark of 10%), mostly by being shallower, and ordered 87% of clearly different pairs rightly. Its charge transition levels missed 12 by 0.29 eV (15%), the screened hybrid's by 0.27 (14%), and both ordered only 55% rightly. HSE06 had the measured type of doping in 24 of 26 cases, and the site, shape or spin in 10 of 14, some of them measured on thicker crystals, and two hosts' ionisation energies missed by 3% on average. Before doubtful measurements were set aside those were 25 of 29, 10 of 15 and, for three hosts, 6%. No formation energy was checked against a measurement. In r²SCAN+rVV10, and mostly in Mo and W dichalcogenides, a cell about twice as large moved formation energies and levels by 0.02 eV on average (under 1% of the mean energy or gap), though a shallow carrier's can move by 0.2. In that functional VASP repeated 49 formation energies to 0.02 eV on average (0.7% of their mean size), and 99 levels to under 0.01 eV (0.3% of the gap). In 59 cases from across this kind, a search with three times the starts found an HSE06 state that was over 0.1 eV lower (4% of a typical gap) at 10 of 195 charges, by up to 0.85 eV, though at none in a Mo or W dichalcogenide.", "definitions": "A defect counts as named while its guests stay near their sites and no other atom leaves its own by most of a bond. Other defects of the same atoms, such as swaps, weren't searched in full. Charge transition levels are thermodynamic, between the lowest shapes and spins found at each charge, and include the weakly screened energy of charging a sheet in vacuum. Of the band gaps, only the screened hybrid's and G₀W₀'s have that energy too, so a level just beyond another method's edge (a negative depth) can be inside a free sheet's gap. The screened hybrid's depths can be a few tenths of an eV too large, as its gap is mostly wider than G₀W₀'s and lacks spin–orbit coupling. A substrate or a dielectric would narrow the gap, and make donors and acceptors shallower. A carrier spreads over the cell if its mean weight on the outer half of the atoms is over 60% of that on all. A charge that is only such a carrier isn't counted, and a method that doesn't hold a charge has no value for its levels. A defect that is positive at mid-gap acts as a donor, and one that is negative as an acceptor, while a neutral one may still be a deep trap. There two charges are given where a level lies within 0.1 eV, and a neutral defect's spread carrier counts as given up. The screening length is 2π times the in-plane polarisability. One-electron levels are Kohn–Sham eigenvalues above that method's valence band, aligned by the far atoms with no charge correction. They're among the ten bands on either side of the last filled one, less those that spread over the cell. Without spin or spin–orbit coupling each holds two electrons. HSE06's solid reservoirs have r²SCAN+rVV10's cells, which are scaled to its own minimum unless they hold layers, chains or molecules. In a limit that is rich in one of the host's elements, the monolayer sets the other's, and no further compound is considered. A method in which the monolayer is unstable against its elements has no such limits. Heights count from the bent sheet, and nearest atoms are in Å from the defect's middle, with z along the normal. Moments are Hirshfeld's. A small v is a vacancy.", "notes": ["HSE06 suits metals poorly, so its formation energies that rest on metallic vanadium are less sure, though the levels don't rest on that. In HSE06, r²SCAN+rVV10 and rev-vdW-DF2 that metal has a cohesion of about 3.5, 4.9 and 5.6 eV an atom.", "V_W–O_Se(+1) is counted, in r²SCAN+rVV10 and the runs that start from it, with a net spin of 0 μB.", "At the charge +2, HSE06 didn't hold a further hole at the defect.", "In r²SCAN+rVV10 the level to the charge -2 lies well inside the conduction band, and isn't listed.", "In the screened hybrid the charge +1 is stable over less than 0.15 eV, which is within the method's error."], "host_values": {"lattice_constants_Å": {"HSE06": [3.287], "r²SCAN+rVV10": [3.299], "rev-vdW-DF2": [3.304]}, "bonds_in_HSE06_Å": {"W–Se": [2.52]}, "band_gap_eV": {"HSE06": 2.08, "screened hybrid": 2.58, "r²SCAN+rVV10": 1.7, "rev-vdW-DF2": 1.6, "r²SCAN+rVV10 with spin–orbit coupling": 1.41, "G₀W₀ from r²SCAN, on HSE06's structure": 2.35}, "valence_band_from_the_vacuum_eV": {"HSE06": -5.47, "screened hybrid": -5.77, "r²SCAN+rVV10": -5.34, "rev-vdW-DF2": -5.31, "r²SCAN+rVV10 with spin–orbit coupling": -5.09}, "static_screening_length_in_r²SCAN+rVV10_Å": 44.1, "formation_energy_eV_per_formula_unit": {"HSE06": -1.94, "r²SCAN+rVV10": -1.62, "rev-vdW-DF2": -1.48}}, "formation_energy_when_neutral_eV": {"from non-magnetic bcc V, O₂ gas, bcc W and solid Se (P3_121)": {"HSE06": -1.75, "r²SCAN+rVV10": -2.2, "rev-vdW-DF2": -2.13}, "on the two limits": "They are lower bounds, since a guest's own compounds with the host's elements may form first, which can raise them by several eV.", "W-rich, with V from non-magnetic bcc V and O from O₂ gas": {"HSE06": -2.72, "r²SCAN+rVV10": -3.01, "rev-vdW-DF2": -2.87}, "Se-rich, with V from non-magnetic bcc V and O from O₂ gas": {"HSE06": -3.69, "r²SCAN+rVV10": -3.82, "rev-vdW-DF2": -3.61}}, "energy_to_part_it_into_its_two_neutral_defects_eV": {"HSE06": 0.18, "r²SCAN+rVV10": 0.14, "rev-vdW-DF2": 0.08}, "charge_with_the_Fermi_level_at_mid_gap": {"HSE06": "-1", "screened hybrid": "-1", "r²SCAN+rVV10": "-1", "rev-vdW-DF2": "-1"}, "charges_stable_within_the_gap": {"HSE06": [0, -1], "screened hybrid": [1, 0, -1]}, "charge_transition_levels": [{"transition": "(+1/0)", "caution": "Some of these results are doubtful; see the notes after them.", "from_the_vacuum_eV": {"HSE06": -5.65, "screened hybrid": -5.67, "r²SCAN+rVV10": -5.66, "rev-vdW-DF2": -5.6}, "above_the_valence_band_eV": {"HSE06": -0.18, "screened hybrid": 0.09, "r²SCAN+rVV10": -0.32, "rev-vdW-DF2": -0.29}, "below_the_conduction_band_eV": {"HSE06": 2.25, "screened hybrid": 2.48, "r²SCAN+rVV10": 2.02, "rev-vdW-DF2": 1.88}, "notes_on_the_results": {"caution": ["The defect overlaps its images, so this value depends on the cell's size. In r²SCAN+rVV10 it moves by -0.15 eV from Γ to the zone's boundary. At the charge +1, r²SCAN+rVV10 has another shape or spin than HSE06, and rev-vdW-DF2 starts from that. At the charge +1 the carrier is lower when spread over the cell in r²SCAN+rVV10, where a higher state that holds it is counted."]}}, {"transition": "(0/-1)", "from_the_vacuum_eV": {"HSE06": -4.73, "screened hybrid": -4.78, "r²SCAN+rVV10": -4.78, "rev-vdW-DF2": -4.84, "r²SCAN+rVV10 with spin–orbit coupling": -4.71}, "above_the_valence_band_eV": {"HSE06": 0.75, "screened hybrid": 0.99, "r²SCAN+rVV10": 0.57, "rev-vdW-DF2": 0.47, "r²SCAN+rVV10 with spin–orbit coupling": 0.38}, "below_the_conduction_band_eV": {"HSE06": 1.33, "screened hybrid": 1.59, "r²SCAN+rVV10": 1.13, "rev-vdW-DF2": 1.13, "r²SCAN+rVV10 with spin–orbit coupling": 1.03}}], "agreement_of_the_methods": "HSE06, r²SCAN+rVV10 and rev-vdW-DF2 agree on the sign of the formation energy from the elements, and span 0.45 eV, or 20% of the largest. HSE06, screened hybrid, r²SCAN+rVV10 and rev-vdW-DF2 agree on its charge at mid-gap. From the vacuum, the 4 functionals' (+1/0) levels span 0.07 eV, or 3% of HSE06's gap. From the vacuum, the 4 functionals' (0/-1) levels span 0.11 eV, or 5% of HSE06's gap.", "states": [{"charge": 1, "method": "HSE06", "net_spin_μB": 2, "structure": "One V lies 0.16 Å sideways from a site of W, with 1 O at 2.01 Å, 5 Se at 2.50 (×2), 2.52 (×2) and 2.54 Å and 6 W at 3.04, 3.10, 3.26, 3.36, 3.42 and 3.47 Å. One O lies 0.73 Å inwards from a site of Se, with 1 V at 2.01 Å and 2 W at 2.02 and 2.04 Å. The two sites are 2.52 Å apart. The V and the O are 2.01 Å apart.", "largest_moments_μB": ["V 1.27", "W 0.17", "W 0.17", "W 0.12", "W -0.10", "W 0.09", "W -0.05"], "Bader_charges_e": ["V +1.41", "O -1.18"], "one_electron_levels_in_the_gap_eV": {"HSE06": ["1.35: up, empty, 50% on W, 25% on Se, 24% on V", "1.78: up, empty, 39% on W, 31% on V, 29% on Se", "2.00: up, empty, 36% on W, 35% on V, 28% on Se", "0.32: down, empty, 62% on W, 28% on Se, 8% on V", "0.61: down, empty, 54% on W, 33% on Se, 10% on V"]}, "charge_correction_eV": 0.69, "nearest_atoms": ["V -0.02 -0.88 -0.10", "O 0.02 0.88 0.86", "W 1.53 1.80 -0.13", "W -1.54 1.75 -0.13", "Se 1.60 -1.92 1.56", "Se -1.59 -1.92 1.56", "Se -1.62 -1.98 -1.67", "Se 1.64 -1.98 -1.64", "Se 0.00 0.86 -1.92", "Se 3.18 0.86 1.59", "Se -3.18 0.87 1.60", "Se -1.60 3.62 1.58", "Se 1.61 3.64 1.59", "W -3.28 -1.02 -0.05", "W -1.67 -3.89 -0.02", "W 1.69 -3.90 -0.01", "W 3.33 -1.06 -0.03", "W 0.01 4.64 -0.07"], "next_states_found": [{"higher_by_eV": {"HSE06": 0.16}, "net_spin_μB": 0, "structure": "One V lies 0.25 Å sideways from a site of W, with 1 O at 1.89 Å, 5 Se at 2.45 and 2.52 (×4) Å and 6 W at 2.97 (×2), 3.29 (×2) and 3.56 (×2) Å. One O lies 0.71 Å inwards from a site of Se, with 1 V at 1.89 Å and 2 W at 2.06 Å. The two sites are 2.52 Å apart. The V and the O are 1.90 Å apart."}]}, {"charge": 0, "method": "HSE06", "net_spin_μB": 1, "structure": "One V lies 0.18 Å sideways from a site of W, with 1 O at 1.97 Å, 5 Se at 2.49 and 2.51 (×4) Å and 6 W at 3.03 (×2), 3.29 (×2) and 3.46 (×2) Å. One O lies 0.73 Å inwards from a site of Se, with 1 V at 1.97 Å and 2 W at 2.04 Å. The two sites are 2.52 Å apart. The V and the O are 1.97 Å apart.", "largest_moments_μB": ["V 0.96", "W 0.20", "W 0.20", "W -0.09", "W -0.09", "W -0.08", "W -0.08"], "Bader_charges_e": ["V +1.41", "O -1.18"], "one_electron_levels_in_the_gap_eV": {"HSE06": ["1.56: up, empty, 48% on W, 28% on V, 23% on Se", "0.67: down, empty, 55% on W, 33% on Se, 10% on V"], "r²SCAN+rVV10 with spin–orbit coupling": ["0.12: empty", "1.21: empty"]}, "nearest_atoms": ["V 0.00 -0.86 -0.11", "O 0.00 0.86 0.86", "W -1.54 1.75 -0.13", "W 1.54 1.75 -0.13", "Se 1.59 -1.91 1.55", "Se -1.59 -1.91 1.55", "Se 0.00 0.84 -1.93", "Se 1.62 -1.97 -1.66", "Se -1.62 -1.97 -1.66", "Se 3.18 0.87 1.60", "Se -3.18 0.87 1.60", "Se -1.60 3.62 1.59", "Se 1.60 3.62 1.59", "W 3.29 -1.02 -0.05", "W -3.29 -1.02 -0.05", "W 1.68 -3.88 -0.02", "W -1.68 -3.88 -0.02", "W 0.00 4.63 -0.07"]}, {"charge": -1, "method": "HSE06", "net_spin_μB": 0, "structure": "One V lies 0.06 Å along the normal and 0.15 Å sideways from a site of W, with 1 O at 2.00 Å, 5 Se at 2.47 (×3) and 2.49 (×2) Å and 6 W at 3.05 (×2), 3.27 (×2) and 3.39 (×2) Å. One O lies 0.72 Å inwards from a site of Se, with 1 V at 2.00 Å and 2 W at 2.04 Å. The two sites are 2.52 Å apart. The V and the O are 2.01 Å apart.", "Bader_charges_e": ["V +1.41", "O -1.18"], "one_electron_levels_in_the_gap_eV": {"HSE06": ["0.01: filled, 49% on W, 30% on Se, 17% on V, 5% on O"], "r²SCAN+rVV10 with spin–orbit coupling": []}, "charge_correction_eV": 0.76, "nearest_atoms": ["V 0.00 -0.87 -0.13", "O 0.00 0.87 0.87", "W -1.53 1.77 -0.12", "W 1.53 1.77 -0.12", "Se -1.55 -1.85 1.55", "Se 1.55 -1.85 1.55", "Se 1.59 -1.94 -1.68", "Se -1.59 -1.94 -1.68", "Se 0.00 0.85 -1.91", "Se 3.18 0.89 1.59", "Se -3.18 0.89 1.59", "Se -1.60 3.64 1.59", "Se 1.60 3.64 1.59", "W 1.62 -3.84 -0.03", "W -1.62 -3.84 -0.03", "W 3.27 -1.00 -0.06", "W -3.27 -1.00 -0.06", "W 0.00 4.66 -0.06"]}], "run_times": ["r²SCAN+rVV10 single point in our DFT code (48 atoms): 18 s on 4 vCPUs (AMD EPYC).", "r²SCAN+rVV10 rough relaxations of the search, up to eight in turn, in our DFT code, 17 runs (48 atoms): 59 to 2,213 s each on 4 vCPUs (AMD EPYC, Intel Xeon).", "relaxations with a learned potential, and not DFT (48 atoms): 6 s on one shared H100.", "relaxations with the learned potential PET-MAD, and not DFT (48 atoms): 84 s on 16 vCPUs (AMD EPYC).", "r²SCAN+rVV10 single point in our DFT code, 5 runs (108 atoms): 47 to 242 s each on 16 vCPUs (AMD EPYC, Intel Xeon).", "r²SCAN+rVV10 relaxation in our DFT code, 6 runs (108 atoms): 154 to 804 s each on 16 vCPUs (AMD EPYC, AMD EPYC 9755, Intel Xeon).", "HSE06 single point in our DFT code (108 atoms): 17 s on one H200.", "HSE06 relaxation in our DFT code, 5 runs (108 atoms): 15 to 56 s each on one H100.", "HSE06 search for a lower electronic state in our DFT code, 4 runs (108 atoms): 69 to 129 s each on one H100.", "r²SCAN+rVV10 search for a lower electronic state in our DFT code, 3 runs (108 atoms): 360 to 2,960 s each on 16 vCPUs (AMD EPYC, Intel Xeon).", "screened hybrid single point in our DFT code (108 atoms): 36 s on one H200.", "screened hybrid single point with a search for a lower electronic state in our DFT code, 3 runs (108 atoms): 69 to 155 s each on one H100.", "rev-vdW-DF2 single point in our DFT code (108 atoms): 42 s on 16 vCPUs (AMD EPYC).", "rev-vdW-DF2 relaxation with a search for a lower electronic state in our DFT code, 3 runs (108 atoms): 173 to 785 s each on 16 vCPUs (Intel Xeon).", "r²SCAN+rVV10 spin–orbit single point in our DFT code (108 atoms): 15 s on one H200.", "r²SCAN+rVV10 spin–orbit single point with a search for a lower electronic state in our DFT code, 3 runs (108 atoms): 25 to 48 s each on one H100."]}